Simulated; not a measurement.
{"formula": "FeRuAl2", "space_group": "P2/m", "property": "plasma frequency and Fermi velocity", "method": {"name": "r²SCAN", "program": "The DFT code and BoltzTraP2 26.3.1", "known_error": "In our tests on 28 metals, its plasma frequencies missed the measured ones by 13% in the median and were mostly too high, most of all in the magnets Fe and FeSn, at 1.7 and 2.6 times the measured."}, "notes": ["BoltzTraP2 interpolated the bands from 1987 irreducible k-points. The sums over the Fermi surface are at 300 K, without spin–orbit coupling. The plasma frequency is Drude's, unscreened. All electrons are taken to have one mean free path λ, which isn't calculated. Correlations that make electrons heavier are left out.", "These are the figures of the magnetic order that is given, and can change much with that order.", "The remaining notes are on the crystal's structure and ground state.", "r²SCAN puts the magnetic metals Cr, Fe and Co too low in energy beside many of their compounds, so one that has been made can seem unstable, most of all where that element is among its competing phases.", "r²SCAN can give a metal moments that are too large, or that the real one lacks, and can choose the wrong order."], "caution": "The crystal's structure or ground state is in some doubt; see the notes after the results.", "values": {"plasma_frequency_eV": 2.48, "rms_fermi_velocity_1e5_m_per_s": 2.95, "resistivity_times_mean_free_path_1e-16_ohm_m2": 26.4, "lowest_plasma_frequency_eV": 2.14, "highest_plasma_frequency_eV": 2.74, "resistivity_times_mean_free_path_along_best_axis_1e-16_ohm_m2": 21.4, "resistivity_times_mean_free_path_along_worst_axis_1e-16_ohm_m2": 34.3}, "structure": {"cell": {"a": 4.127, "b": 3.02, "c": 8.382, "beta": 93.89}, "sites": [["Fe", "2m", 0.2118, 0, 0.1141], ["Ru", "2m", 0.2707, 0, 0.6336], ["Al", "2n", 0.2315, 0.5, 0.3812], ["Al", "2n", 0.2805, 0.5, 0.8701]], "relaxed_in": "r²SCAN", "starting_structure": "a calculated one from the Alexandria database"}, "ground_state": {"method": "r²SCAN", "program": "dft", "energy_above_hull_meV_per_atom": 80, "magnetic_order": "antiferromagnetic"}, "notes_on_the_results": {"notes": ["The plasma frequency is 2.74 eV along b, 2.52 at 15° from a and 2.14 at 15° from the normal to the ab plane, with a root mean square of 2.48. On their own k-mesh, these sums have 0.35 states per eV and atom at the Fermi level.", "The resistivity times λ is 21.4 × 10⁻¹⁶ Ω m² along b, 26.4 at 25° from a and 34.3 along [101], with a harmonic mean of 26.4.", "The remaining notes are on the crystal's structure and ground state.", "The crystal's relaxation began in space group Pmma with 8 atoms in the primitive cell, and didn't keep that symmetry.", "Against the structure on which the magnetic orders were first compared, the lowest one's relaxation strains the crystal by up to 5.0% and shifts atoms by up to 0.17 Å."]}, "run_times": {"this_property": ["r²SCAN single point with band energies, 11 runs (16 atoms, 384 k-points, spin-polarised): from 24 s (bands at 108 k-points) to 89 s (bands at 352 k-points) on 16 vCPUs, summing to 9.4 min.", "BoltzTraP2, band interpolation and Boltzmann transport, 4 runs (16 atoms, 16 bands): from 5 s (108 irreducible k-points) to 22 s (1,987 irreducible k-points) on 4 vCPUs (AMD EPYC), summing to 40 s.", "Together these used 2.5 vCPU-hours."]}}